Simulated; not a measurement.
{"formula": "Ce2Sc2Si2O", "space_group": "I4/mmm", "property": "electric field gradients and quadrupole couplings", "method": {"name": "r²SCAN", "program": "dft", "known_error": "In our tests on 74 crystals, none a known magnet or with a U, 83 quadrupole couplings lay typically 10% from the measured ones, but small ones can be far off, and in four salts with nearly degenerate d orbitals Fe's Mössbauer splittings were mostly 1.6 to 3 times too large."}, "notes": ["The gradients are for atoms at rest. Vzz is the tensor's principal value of largest size. A coupling is the size of eQVzz/h, for the isotope's tabulated quadrupole moment Q (Stone, IAEA, INDC(NDS)-0833, 2021).", "Spin–orbit coupling is left out, which can move the gradients at and beside Ce. In our tests it moved some heavy elements' by next to nothing, and Bi's in Bi₂Se₃ by over half.", "The gradients are those of the magnetic state, whose order, uneven filling of the orbitals or slight distortion can give a site a gradient or an asymmetry that the structure's symmetry forbids. Where it makes a site's atoms differ, the largest is given. An NQR line leaves out the hyperfine field of that order, which would split it.", "The remaining notes are on the crystal's structure and ground state.", "r²SCAN leaves the 4f electron of trivalent Ce at the Fermi level, which can make an insulator a metal. A partly filled 4f shell has several states in r²SCAN, and a calculation can end in one that is up to 0.1 eV per atom above the lowest.", "r²SCAN can give a metal moments that are too large, or that the real one lacks, and can choose the wrong order."], "caution": "Some of these results are doubtful; see the notes after them.", "structure": {"cell": {"a": 4.285, "c": 15.975}, "sites": [["Ce", "4e", 0, 0, 0.1753], ["Sc", "4c", 0, 0.5, 0], ["Si", "4e", 0, 0, 0.3778], ["O", "2a", 0, 0, 0]], "relaxed_in": "r²SCAN", "starting_structure": "a guess, made by putting other elements into another crystal's structure, and relaxing or resizing it with learned potentials"}, "values": {"sites": {"Ce": {"Vzz_1e21_V_per_m2": null}, "Sc": {"Vzz_1e21_V_per_m2": -2.67, "asymmetry": 0.15, "Vzz_axis": "at right angles to c (towards a neighbouring O)", "isotope": "45Sc", "quadrupole_coupling_size_MHz": 14.2, "highest_NQR_line_MHz": 3.04}, "Si": {"Vzz_1e21_V_per_m2": -0.21, "asymmetry": 0.0}, "O": {"Vzz_1e21_V_per_m2": 1.83, "asymmetry": 0.0, "isotope": "17O", "quadrupole_coupling_size_MHz": 1.13, "highest_NQR_line_MHz": 0.34}}}, "ground_state": {"method": "r²SCAN", "program": "dft", "energy_above_hull_meV_per_atom": 0, "magnetic_order": "ferromagnetic"}, "notes_on_the_results": {"notes": ["In 10²¹ V/m², Vzz comes out as +3.54 (asymmetry 0.00) at Ce. That isn't given as a value, since the f shell may be partly filled, and this calculation can't be relied on for which of its orbitals are filled.", "At Si and O, a coarser mesh of k-points may change the gradient by up to a quarter, or by 0.04 × 10²¹ V/m² where it is small."]}, "run_times": {"this_property": ["r²SCAN single point with electric field gradients, 2 runs (7 atoms, spin-polarised): 53 s (2,700 k-points) and 65 s (1,600 k-points) on 16 vCPUs."]}}